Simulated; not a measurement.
{"material": "amorphous SiO₂/largely crystalline HfO₂ with an oxide layer of 75% Tm and 25% In", "family": "dipole layers between amorphous silica and largely crystalline hafnia", "design": {"dopant": "Tm", "codopant": "In", "share": 25}, "added_cations_1e14_per_cm2": {"In": 1.81, "Tm": 5.44}, "method": "Learned potentials made this structure. NEP89 quenched the two films, and PET-MAD relaxed them, and then, with every mass set to 25 u, melted the middle of the stack at 5000 K, held it at 3200 K for 4.5 ps, cooled it to 1400 K in 9 ps and then to 100 K, and relaxed it. r²SCAN in our DFT code at 500 eV (PAW, Γ point, dipole correction) then relaxed it for up to 12 steps, towards 0.12 eV/Å. Atoms tagged 0 stayed where the potentials put them, and those tagged 2 moved as one body. The undoped stacks' and crystalline oxides' values were calculated beforehand in our DFT code, with the same PAW files. A threshold shift is the vacuum step of a blank, which is the same stack with a layer of HfO₂, less this stack's. The learned potential is poor for open 4f shells, so it melted Lu in place of Tm, and only the DFT relaxation tells the two apart. There Tm is trivalent, with its 4f electrons held in the core, so their levels are left out of the gap.", "check_against_measurements": "This method missed its check: for six elements, differences between mean shifts were 0.32 V off, where 0.25 was allowed and predicting no change gives 0.44. That supports a large change's direction, and not its size. The other quantities are unchecked. No measured shift was compared for In. No measured shift was compared for Tm.", "limits": "There is no silicon channel, gate metal or fixed charge, and the layer was put at the interface by hand. The potentials have no explicit long-range electrostatics. PET-MAD's energies favour large dipoles more than r²SCAN's do, so it probably exaggerates differences between layers. The slab's free faces can set its gap. The melt's height is fixed by an assumed volume for each oxide, which the added thickness mostly repeats.", "note": "This is one small glass. Its step scatters from glass to glass by 0.6 to 1.2 V, depending on the layer, so only the mean of many is a prediction. A state's shares are as our DFT code divides it among the atoms, and another division would give other shares.", "caution": "Some of these results are doubtful; see the notes after them.", "zero_of_the_shifts": "The blank only adds HfO₂ to HfO₂, which should shift nothing, yet its vacuum step lies 0.26 ± 0.05 V from that of the stack with no layer, for an unknown cause. So the zero of these shifts is unsure by about that much, and those from the blank were mostly more negative than the measured ones. This layer's mean shift is negative from the blank and positive from the stack with no layer, so the calculation doesn't show which way it moves a threshold.", "threshold_shift_of_all_cells_V": {"mean": -0.171, "standard_error": 0.075, "cells": 128, "mean_from_the_stack_with_no_layer": 0.094}, "r2SCAN": {"vacuum_step_hafnia_less_silica_eV": -0.845, "slab_gap_eV": 3.571, "highest_filled_state_shares": {"O": 0.95, "Si": 0.01, "Hf": 0.03, "Tm": 0.01, "In": 0.0}, "lowest_empty_state_shares": {"O": 0.57, "Si": 0.05, "Hf": 0.02, "Tm": 0.03, "In": 0.34}, "threshold_shift_V": -0.726, "largest_force_left_eV_per_angstrom": 0.112, "dopants": {"In": {"effective_coordination_number": 3.86, "oxygen_bond_angstrom": 2.076, "share_of_its_oxygens_on_Si": 0.5, "share_of_its_oxygens_on_Hf": 0.62}, "Tm": {"effective_coordination_number": 5.47, "oxygen_bond_angstrom": 2.192, "share_of_its_oxygens_on_Si": 0.41, "share_of_its_oxygens_on_Hf": 0.66}}, "Si_O_Si_bridges": 41, "oxygens_on_one_Si": 14, "O_O_bonds": 0}, "structure_from_the_learned_potentials": {"cell_angstrom": [10.5, 10.5, 29.0], "elements": "O Si Si O O Si Si O O Si O O O O O O Si Si O O O O O Si O O O O O Si O O Si Si Si O O O O O Si O Si O O Si O Si O O O O O O Si Si Si O Si O Si O O O O O Si Si Si O O O O O O O Hf O O Hf Hf O Hf O Hf O O Hf O O O Hf O O Hf O Hf O O Hf O O O O Hf O O O Hf Hf O O O Hf O Hf O Hf O O O Hf O Hf O Hf O O O Hf O O Hf O O Hf O Hf O O O Hf O O O O O Tm O O O In O O Tm In O Tm Tm Tm O Tm O O", "tags": "01110110100100100000110011110000010110001101001101000110001101001101100012212112121121211212222111121122221221122221211121122112121112212211212211111111111111111111", "positions_angstrom": [[3.617, 1.126, 7.415], [1.491, 1.507, 10.793], [6.846, 1.353, 10.922], [8.365, 1.184, 10.384], [2.63, 7.328, 5.588], [7.518, 7.837, 15.17], [5.433, 9.081, 10.236], [6.095, 4.151, 5.825], [2.277, 6.628, 14.307], [1.507, 3.139, 6.211], [9.418, 0.23, 6.042], [3.477, 5.912, 11.593], [2.141, 4.634, 5.972], [0.182, 6.115, 6.034], [6.09, 2.539, 10.09], [10.441, 2.784, 5.879], [6.279, 2.517, 6.015], [1.749, 6.162, 6.364], [7.219, 9.412, 6.894], [8.988, 1.961, 7.965], [3.905, 9.655, 10.109], [6.82, 1.718, 12.468], [2.459, 2.173, 5.314], [8.832, 9.543, 6.995], [8.995, 4.348, 17.878], [9.91, 6.08, 13.116], [9.26, 7.627, 11.1], [3.275, 5.839, 16.52], [9.32, 8.074, 6.598], [2.61, 7.685, 8.684], [4.846, 8.746, 6.355], [6.202, 2.205, 7.614], [6.778, 5.261, 6.816], [9.466, 7.658, 12.773], [9.443, 6.507, 6.97], [0.297, 1.361, 9.731], [9.572, 3.525, 12.909], [1.699, 2.822, 7.806], [9.465, 6.393, 8.602], [7.808, 2.2, 5.564], [2.646, 9.297, 11.06], [5.63, 5.195, 10.672], [3.26, 8.761, 6.131], [1.9, 8.11, 10.121], [5.09, 1.649, 5.299], [9.194, 1.832, 6.34], [2.835, 1.796, 9.946], [2.693, 5.263, 15.056], [9.324, 9.931, 8.493], [0.305, 5.464, 10.897], [3.969, 6.852, 8.997], [2.619, 8.9, 7.609], [6.53, 4.688, 8.315], [1.676, 0.014, 11.387], [9.667, 4.846, 12.057], [3.077, 2.262, 8.442], [6.088, 8.315, 7.261], [6.265, 6.781, 6.771], [9.449, 6.266, 10.196], [1.318, 2.556, 11.978], [3.602, 1.123, 5.784], [9.653, 1.659, 14.738], [8.343, 5.433, 6.471], [1.749, 6.509, 7.972], [8.204, 8.004, 13.663], [5.308, 7.755, 11.167], [5.746, 3.326, 8.692], [9.362, 0.944, 9.162], [4.594, 6.42, 10.495], [5.972, 8.356, 8.894], [3.092, 10.142, 5.281], [4.138, 3.494, 8.542], [1.254, 9.568, 19.873], [0.14, 7.809, 21.695], [0.189, 9.56, 23.65], [9.159, 9.645, 19.879], [1.554, 9.558, 22.175], [3.291, 9.263, 16.085], [3.9, 2.938, 16.792], [6.803, 2.551, 22.194], [10.264, 7.873, 19.602], [5.392, 0.806, 21.705], [5.453, 3.802, 15.955], [6.366, 0.829, 18.089], [9.395, 4.302, 23.286], [9.306, 2.526, 19.696], [8.247, 9.556, 23.715], [10.364, 4.258, 19.511], [1.5, 4.281, 18.155], [7.915, 4.301, 21.907], [6.523, 4.288, 14.072], [6.803, 6.052, 22.193], [2.99, 9.556, 23.71], [8.249, 6.056, 23.715], [1.554, 2.557, 22.172], [3.51, 0.445, 18.58], [5.187, 7.622, 19.618], [9.302, 6.008, 19.722], [3.588, 8.046, 18.454], [6.806, 9.553, 22.189], [8.89, 7.843, 18.127], [4.082, 4.627, 14.433], [5.433, 2.552, 23.666], [5.388, 4.301, 21.707], [1.553, 6.058, 22.175], [2.669, 7.809, 21.891], [9.026, 0.722, 17.798], [7.918, 7.803, 21.902], [9.393, 7.804, 23.285], [5.373, 4.295, 19.626], [6.582, 6.048, 19.985], [5.389, 7.797, 21.707], [8.248, 2.551, 23.719], [9.395, 0.805, 23.284], [5.434, 6.05, 23.666], [0.853, 2.493, 13.938], [0.138, 4.307, 21.694], [5.163, 0.934, 19.571], [1.107, 7.664, 18.042], [4.028, 5.806, 19.539], [0.19, 2.558, 23.651], [2.553, 2.395, 18.248], [0.75, 9.417, 16.136], [4.136, 4.306, 23.288], [5.433, 9.554, 23.656], [2.358, 6.148, 18.432], [1.281, 6.068, 20.109], [2.672, 0.806, 21.889], [1.878, 0.943, 14.289], [4.137, 7.805, 23.288], [7.975, 6.521, 16.019], [6.085, 9.493, 19.989], [10.372, 0.796, 19.54], [2.668, 4.31, 21.891], [0.189, 6.056, 23.652], [2.106, 9.542, 17.763], [0.143, 0.811, 21.693], [4.138, 0.804, 23.286], [1.144, 0.951, 17.858], [1.338, 2.472, 20.029], [7.92, 0.804, 21.899], [7.95, 6.091, 18.02], [2.991, 2.557, 23.702], [2.991, 6.059, 23.707], [7.899, 9.261, 15.95], [6.92, 2.51, 15.934], [0.308, 8.464, 13.089], [1.968, 9.389, 14.386], [8.476, 5.148, 10.957], [1.571, 4.102, 14.916], [5.939, 7.723, 14.886], [9.596, 0.006, 15.939], [6.565, 2.63, 20.009], [6.273, 10.334, 10.715], [1.702, 6.791, 12.313], [5.229, 4.878, 12.659], [6.199, 7.661, 17.898], [7.815, 2.496, 18.053], [7.622, 9.553, 18.265], [4.568, 7.692, 16.383], [2.918, 8.6, 12.469], [7.844, 2.626, 13.98], [4.048, 2.78, 19.575], [6.209, 4.539, 17.725]]}, "structure_after_r2SCAN": {"cell_angstrom": [10.5, 10.5, 29.0], "elements": "O Si Si O O Si Si O O Si O O O O O O Si Si O O O O O Si O O O O O Si O O Si Si Si O O O O O Si O Si O O Si O Si O O O O O O Si Si Si O Si O Si O O O O O Si Si Si O O O O O O O Hf O O Hf Hf O Hf O Hf O O Hf O O O Hf O O Hf O Hf O O Hf O O O O Hf O O O Hf Hf O O O Hf O Hf O Hf O O O Hf O Hf O Hf O O O Hf O O Hf O O Hf O Hf O O O Hf O O O O O Tm O O O In O O Tm In O Tm Tm Tm O Tm O O", "tags": "01110110100100100000110011110000010110001101001101000110001101001101100012212112121121211212222111121122221221122221211121122112121112212211212211111111111111111111", "positions_angstrom": [[3.617, 1.126, 7.415], [1.465, 1.474, 10.779], [6.818, 1.323, 10.887], [8.359, 1.188, 10.387], [2.63, 7.328, 5.588], [7.114, 7.464, 14.927], [5.412, 9.053, 10.237], [6.095, 4.151, 5.825], [2.204, 6.393, 14.197], [1.507, 3.139, 6.211], [9.418, 0.23, 6.042], [3.373, 5.924, 11.518], [2.141, 4.634, 5.972], [0.182, 6.115, 6.034], [6.083, 2.521, 10.068], [10.441, 2.784, 5.879], [6.279, 2.517, 6.015], [1.749, 6.162, 6.364], [7.219, 9.412, 6.894], [8.988, 1.961, 7.965], [3.877, 9.621, 10.141], [6.691, 1.63, 12.432], [2.459, 2.173, 5.314], [8.832, 9.543, 6.995], [8.482, 3.914, 17.578], [9.747, 5.94, 13.047], [9.115, 7.507, 11.032], [2.955, 5.357, 16.369], [9.32, 8.074, 6.598], [2.61, 7.685, 8.684], [4.846, 8.746, 6.355], [6.202, 2.205, 7.614], [6.778, 5.261, 6.816], [9.265, 7.503, 12.697], [9.443, 6.507, 6.97], [0.312, 1.271, 9.688], [9.316, 3.386, 12.812], [1.699, 2.822, 7.806], [9.465, 6.393, 8.602], [7.808, 2.2, 5.564], [2.604, 9.25, 11.064], [5.561, 5.158, 10.719], [3.26, 8.761, 6.131], [1.849, 8.107, 10.089], [5.09, 1.649, 5.299], [9.194, 1.832, 6.34], [2.816, 1.795, 9.95], [2.349, 4.938, 14.886], [9.324, 9.931, 8.493], [0.19, 5.335, 10.862], [3.969, 6.852, 8.997], [2.619, 8.9, 7.609], [6.53, 4.688, 8.315], [1.683, 0.001, 11.429], [9.508, 4.708, 11.984], [3.077, 2.262, 8.442], [6.088, 8.315, 7.261], [6.265, 6.781, 6.771], [9.35, 6.153, 10.157], [1.156, 2.507, 11.947], [3.602, 1.123, 5.784], [9.342, 1.376, 14.579], [8.343, 5.433, 6.471], [1.749, 6.509, 7.972], [7.922, 7.755, 13.495], [5.281, 7.734, 11.168], [5.746, 3.326, 8.692], [9.348, 0.934, 9.16], [4.57, 6.402, 10.491], [5.972, 8.356, 8.894], [3.092, 10.142, 5.281], [4.138, 3.494, 8.542], [0.71, 9.126, 19.614], [-0.442, 7.372, 21.429], [-0.393, 9.123, 23.384], [8.621, 9.22, 19.619], [0.973, 9.121, 21.909], [2.894, 8.977, 15.913], [3.346, 2.487, 16.575], [6.222, 2.114, 21.928], [9.734, 7.44, 19.334], [4.811, 0.369, 21.439], [4.912, 3.338, 15.763], [5.804, 0.41, 17.835], [8.814, 3.865, 23.02], [8.755, 2.108, 19.454], [7.666, 9.119, 23.449], [9.824, 3.827, 19.235], [0.981, 3.859, 17.903], [7.333, 3.864, 21.641], [6.126, 4.126, 14.12], [6.222, 5.615, 21.927], [2.409, 9.119, 23.444], [7.668, 5.618, 23.449], [0.973, 2.12, 21.906], [2.944, 0.017, 18.382], [4.657, 7.18, 19.334], [8.745, 5.564, 19.447], [3.068, 7.6, 18.162], [6.225, 9.116, 21.923], [8.358, 7.417, 17.887], [3.6, 4.14, 14.184], [4.852, 2.114, 23.4], [4.806, 3.864, 21.441], [0.972, 5.621, 21.909], [2.088, 7.372, 21.625], [8.481, 0.311, 17.555], [7.336, 7.366, 21.636], [8.812, 7.367, 23.019], [4.8, 3.865, 19.378], [6.026, 5.617, 19.722], [4.808, 7.36, 21.44], [7.666, 2.114, 23.453], [8.814, 0.368, 23.018], [4.853, 5.613, 23.4], [0.513, 2.33, 13.855], [-0.444, 3.87, 21.428], [4.612, 0.509, 19.32], [0.583, 7.241, 17.756], [3.471, 5.385, 19.317], [-0.391, 2.12, 23.385], [1.997, 1.962, 18.018], [0.325, 9.113, 15.843], [3.555, 3.868, 23.021], [4.851, 9.117, 23.39], [1.835, 5.73, 18.183], [0.72, 5.652, 19.832], [2.09, 0.369, 21.623], [1.68, 0.93, 14.313], [3.555, 7.368, 23.021], [7.581, 6.151, 15.759], [5.535, 9.052, 19.713], [9.816, 0.373, 19.291], [2.086, 3.873, 21.625], [-0.392, 5.618, 23.386], [1.6, 9.124, 17.536], [-0.439, 0.374, 21.427], [3.556, 0.367, 23.02], [0.593, 0.524, 17.622], [0.774, 2.049, 19.773], [7.339, 0.367, 21.633], [7.437, 5.662, 17.749], [2.41, 2.12, 23.436], [2.409, 5.622, 23.441], [7.409, 8.888, 15.732], [6.425, 2.1, 15.74], [0.092, 8.342, 12.995], [1.688, 9.384, 14.224], [8.358, 5.027, 10.85], [1.05, 4.004, 14.795], [5.548, 7.263, 14.548], [9.121, -0.342, 15.711], [6.003, 2.203, 19.756], [6.275, 10.306, 10.649], [1.546, 6.705, 12.232], [4.958, 4.889, 12.694], [5.676, 7.204, 17.598], [7.253, 2.08, 17.843], [7.081, 9.13, 18.007], [4.082, 7.301, 16.035], [2.785, 8.5, 12.458], [7.576, 2.562, 13.989], [3.489, 2.352, 19.333], [5.683, 4.089, 17.501]]}, "notes_on_the_results": {"known_limit": "Where our DFT code holds a lanthanide's 4f shell in the core, it uses pslibrary's PAW files with an added f projector. That projector was set by agreement with VASP, so a repeat in VASP isn't wholly independent. "}, "run_times": ["melt and quench of 2 cells with the learned potential PET-MAD, 64 runs (164 atoms): 2,062 to 6,628 s each on 4 vCPUs (AMD EPYC, Intel Xeon).", "r²SCAN relaxation in our DFT code, 128 runs (164 atoms): 166 to 1,168 s each on 16 vCPUs (AMD EPYC, Intel Xeon).", "HSE06 single point in our DFT code, 4 runs (164 atoms): 522 to 1,091 s each on 16 vCPUs (AMD EPYC, Intel Xeon)."]}